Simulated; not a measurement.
{"material": "amorphous Ge₁₄As₈Se₇₈", "family": "selector and phase-change alloys", "design": {"base": "Se", "second": "Ge", "second_percent": 14, "third": "As", "third_percent": 8, "fourth": null, "fourth_percent": 0}, "nominal_atomic_percent": {"As": 8.0, "Ge": 14.0, "Se": 78.0}, "method": "A learned potential (a NEP) cooled 6 melts of about 100 atoms (starting temperature 1200 K) at 0.7 K/ps, under 0.3 GPa, and another, PET-MAD, annealed them. r²SCAN+rVV10 then relaxed each glass's atoms and volume at 0 K. The melts were cooled under a load, which was chosen to bring six trial glasses near their measured densities. So fast a quench leaves more disorder than a real glass has, and the composition may really crystallise or unmix. VASP then calculated the cells in r²SCAN+rVV10 at one k-point, without spin. A cell counts as relaxed if no force is over 0.15 eV/Å. A learned potential proposes how the ions follow a strain or a field, and directions in which it slides are pinned. That can leave one cell's modulus a fifth too high. The moduli are Voigt's averages, an upper bound. Neighbours are counted within 0.4 Å of the sum of their covalent radii but not across four-membered rings, and their means are over the atoms. The mean bond length averages each kind of bond's median. The formation energy is from the elements' crystals and molecules, whose runs had their own cutoff and k-meshes, with no correction. The electrons' responses are plain r²SCAN's. The spectrum is of independent electrons on a finer mesh, with the empty bands raised by HSE06's shift. Tauc's line is fitted where α is 100,000 to 400,000 per cm. The index is at 1550 nm, from that spectrum alone. The index leaves out the defects' absorption, below the Tauc gap or under 0.25 eV in r²SCAN. A nearly gapless cell's index can be a fifth from the others'.", "check_against_measurements": {"summary": "Against measurements on chalcogenide films and glasses, this method's mean error, and its root-mean-square error in a change, were: density 3% low and 4% (32 cases, and 1 with no value); Young's modulus 14% low and 20% (32 cases); index 7% high and 11% (18 cases); dielectric constant κ 4% high and 24% (8 cases, and 2 with no value); Tauc gap 22% low and 29% (27 cases). Over amorphous materials of all sorts, they were 1% high and 2% for 50 bond lengths, and 1% high and 13% for 53 coordination numbers. Between like materials the Tauc gap did no better than predicting no change. There were too few cases to judge dielectric constant κ. No formation energy or thermal conductivity was compared.", "properties": {"density": {"bar": "met", "least_change_taken_as_resolved": "10%"}, "Young's modulus": {"bar": "missed, with an error in a change of 20%, against a bar of 13% and 44% for predicting no change", "least_change_taken_as_resolved": "22%"}, "refractive index": {"bar": "missed, with an error in a change of 11%, against a bar of 3.5% and 22% for predicting no change", "least_change_taken_as_resolved": "13%"}, "mean bond length": {"bar": "missed, with an error in a change of 2.7% among films, against a bar of 2% and 22% for predicting no change", "least_change_taken_as_resolved": "4%"}, "mean coordination number": {"bar": "missed, with an error in a change of 13% (15% among films), against a bar of 10% and 69% for predicting no change", "least_change_taken_as_resolved": "17%"}}, "failed": {"Tauc gap, between like materials": "an error in a change of 29%, against a bar of 9% and 24% for predicting no change"}}, "remarks": ["Tauc's line is fitted to the cells' mean r²SCAN spectrum of independent electrons, raised by that much, where α is 100,000 to 400,000 cm⁻¹."], "density_g_per_cm3": {"mean": 4.18, "standard_error": 0.037, "cells": 6}, "youngs_modulus_gpa": {"mean": 12.996, "standard_error": 1.051, "cells": 6}, "refractive_index": {"mean": 2.563, "standard_error": 0.059, "cells": 4}, "static_dielectric_constant": {"mean": 8.383, "standard_error": 0.685, "cells": 4}, "tauc_gap_ev": {"mean": 1.634, "standard_error": 0.059, "cells": 4}, "mean_coordination": {"mean": 2.37, "standard_error": 0.007, "cells": 6}, "mean_bond_length_angstrom": {"mean": 2.383, "standard_error": 0.002, "cells": 6}, "formation_energy_ev_per_atom": {"mean": -0.067, "standard_error": 0.004, "cells": 6}, "reuss_lower_bound_on_youngs_modulus_gpa": 11.176, "neighbours": {"As": {"Se": {"number": 3.0, "median_distance_angstrom": 2.423}}, "Ge": {"Se": {"number": 4.0, "median_distance_angstrom": 2.385}}, "Se": {"As": {"number": 0.308, "median_distance_angstrom": 2.423}, "Ge": {"number": 0.718, "median_distance_angstrom": 2.385}, "Se": {"number": 0.987, "median_distance_angstrom": 2.355}}}, "spectrum": {"note": "Near and below the gap it includes the defect states that so fast a quench leaves.", "photon_energy_ev": [0.6, 1.1, 1.6, 2.1, 2.6, 3.1, 3.6, 4.1, 4.6], "epsilon_2": [0.0, 0.0, 0.577, 1.077, 3.469, 5.528, 6.797, 6.981, 6.712]}, "notes_on_the_results": {"remarks": ["HSE06's highest filled and lowest empty levels at Γ, which may be a defect's, lie 1.91, 1.70, 2.05, 1.79 eV apart in the cells. It puts the six levels on each side of the gap 0.62 eV further apart, on average, than r²SCAN does.", "The cells' own indices are 2.447, 2.590, 2.495, 2.711, and those cells' mean density is 4.185 g/cm³."]}, "run_times": ["melt and quench on a learned NEP in LAMMPS, and an anneal on PET-MAD-S 1.6, 6 runs (100 atoms): 648 to 734 s each on 4 vCPUs (Intel Xeon).", "r²SCAN+rVV10 relaxation in VASP, 6 runs (100 atoms): 418 to 1,949 s each on 16 vCPUs (AMD EPYC, Intel Xeon).", "r²SCAN response to a field in VASP, 4 runs (100 atoms): 1,123 to 1,448 s each on 16 vCPUs (AMD EPYC, Intel Xeon).", "r²SCAN+rVV10 force constants in VASP, 4 runs (100 atoms): 442 to 769 s each on 16 vCPUs (AMD EPYC).", "r²SCAN+rVV10 elastic constants in VASP, 6 runs (100 atoms): 684 to 1,363 s each on 16 vCPUs (AMD EPYC, Intel Xeon).", "HSE06 levels in VASP, 4 runs (100 atoms): 166 to 233 s each on 16 vCPUs (AMD EPYC, Intel Xeon).", "r²SCAN optical spectrum in VASP, 4 runs (100 atoms): 495 to 714 s each on 16 vCPUs (AMD EPYC, Intel Xeon)."]}